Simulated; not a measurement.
{"formula": "HfFeC", "space_group": "P-62m", "property": "relaxed structure and formation energy", "method": {"name": "r²SCAN", "program": "dft", "known_error": "On magnetic metals in our tests, it missed measured formation enthalpies by 0.08 eV per atom and volumes by 2% on average. Its competing phases and elements may have used any of our builds. Put on one zero, their energies agreed within 0.13 meV per atom in nine of ten, but about one magnetic run in fifty ended in another state."}, "notes": ["A learned potential took the relaxation's first steps, and DFT finished it. No distortion of lower symmetry was looked for, except any that an order of spins or orbitals brings, so the crystal may be unstable against one.", "The values with spin–orbit coupling rest on a further run, with no atom moved and the spins started along c. All the others leave it out.", "The hull is built from a list of measured and predicted phases of these elements, in the same method. Most of those were relaxed by a learned potential and then loosely by DFT, which in a few left the potential's cell as it was.", "In our tests the cohesive energies of 22 transition metals missed by 0.4 eV per atom on average, and a compound carries its elements' errors in proportion.", "The states at the Fermi level are averaged over about 0.1 eV.", "A label such as C1 counts that element's sites, in the structure's order.", "Our list of phases has no other structure of this formula, so none was compared.", "r²SCAN puts the magnetic metals Cr, Fe and Co too low in energy beside many of their compounds, so one that has been made can seem unstable, most of all where that element is among its competing phases. In our tests, the formation energies of CoSb, Co₂P, Zr₂Co, HfCo₂, FeGe, FeSi and Cr₃Si lay about 0.1 to 0.2 eV per atom above measured ones, but those of Pt's alloys with Cr or Fe (CrPt₃, FePt, FePt₃ and Fe₃Pt) lay about as far below.", "A non-collinear magnetic order, of which none was calculated, may be lower.", "r²SCAN can give a metal moments that are too large, or that the real one lacks, and can choose the wrong order."], "caution": "Some of these results are doubtful; see the notes after them.", "structure": {"cell": {"a": 6.057, "c": 3.162}, "sites": [["Hf", "3f", 0.4085, 0, 0], ["Fe", "3g", 0.763, 0, 0.5], ["C", "1a", 0, 0, 0], ["C", "2d", "1/3", "2/3", 0.5]], "relaxed_in": "r²SCAN", "before_relaxation": {"source": "a guess, made by putting other elements into a known structure and scaling its cell", "space_group": "P-62m", "cell": {"a": 5.872, "c": 3.224}, "sites": [["Hf", "3f", 0.4104, 0, 0], ["Fe", "3g", 0.7487, 0, 0.5], ["C", "1a", 0, 0, 0], ["C", "2d", "1/3", "2/3", 0.5]]}}, "values": {"formation_energy_eV_per_atom": -0.279, "energy_above_hull_meV_per_atom": 445, "cohesive_energy_eV_per_atom": 6.49, "band_gap_eV": 0.0, "states_at_fermi_level_per_eV_per_atom": 0.3, "unenhanced_sommerfeld_coefficient_mJ_per_K2_per_mol_of_atoms": 0.71, "density_g_per_cm3": 12.21, "volume_Å3_per_atom": 11.16, "magnetic_order": "ferrimagnetic", "kind_of_order_is_decided_in_this_method": false, "net_moment_μB_per_formula_unit": 0.35, "formation_energy_with_spin_orbit_eV_per_atom": -0.281, "band_gap_with_spin_orbit_eV": 0.0, "states_at_fermi_level_with_spin_orbit_per_eV_per_atom": 0.3, "dimensions_of_bonding": 3, "is_polar": false, "nearest_neighbours_Å": {"Fe–C": 2.14, "Hf–C": 2.42}, "neighbours": {"Hf": "5 C (4 at 2.42 and 1 at 2.47 Å), 6 Fe at 2.67 Å and 6 Hf (2 at 3.16 and 4 at 3.18 Å)", "Fe": "4 C (2 at 2.14 and 2 at 2.37 Å), 2 Fe at 2.49 Å and 6 Hf at 2.67 Å [FeC₄ tetrahedron, uneven bonds, angles 95 to 117°]", "C1": "6 Fe at 2.14 Å and 3 Hf at 2.47 Å [CFe₆Hf₃ tricapped trigonal prism]", "C2": "3 Fe at 2.37 Å and 6 Hf at 2.42 Å"}, "lowest_mixture_of_other_formulas": [{"formula": "HfC", "space_group": "Fm-3m", "share_of_atoms": 0.667, "formation_energy_eV_per_atom": -1.086, "structure_is_from": "the Materials Project"}, {"formula": "Fe", "share_of_atoms": 0.333}], "energy_above_that_mixture_meV_per_atom": 445}, "notes_on_the_results": {"notes": ["Through its 5 C, Hf shares edges with 6 Hf and 6 Fe, and corners with 10 Hf (Hf–C–Hf 120 to 135°) and 6 Fe. Through its 4 C, Fe shares edges with 6 Hf and 2 Fe, and corners with 6 Hf and 10 Fe (Fe–C–Fe 96 to 141°).", "The formation energy is relative to hcp Hf, ferromagnetic bcc Fe and graphite.", "The magnetic order is undecided, since the lowest states are too close to rank with confidence.", "In its magnetic order, a distortion strains the crystal by up to 0.3% and shifts atoms by up to 0.02 Å, which is averaged out in the structure that is given."]}, "run_times": {"relaxation_and_ground_state": ["The learned potential PET-OMat, first guess at the structure, which DFT may not use (9 atoms): 6 s on 4 vCPUs (AMD EPYC).", "r²SCAN single point, 12 runs: from 9 s (9 atoms, 396 k-points, light settings) to 52 s (9 atoms, 1,024 k-points, spin-polarised) on 4 vCPUs (AMD EPYC), summing to 5.8 min.", "r²SCAN single point, 10 runs (spin-polarised): from 20 s (18 atoms, 198 k-points, light settings) to 51 s (18 atoms, 512 k-points) on 16 vCPUs (AMD EPYC), summing to 4.8 min.", "r²SCAN relaxation, 9 runs (spin-polarised): from 18 s (9 atoms, 432 k-points, 6 steps) to 48 s (18 atoms, 180 k-points, 8 steps) on 16 vCPUs (AMD EPYC), summing to 4.8 min.", "r²SCAN single point, 3 runs (spin-polarised, light settings): from 61 s (9 atoms, 396 k-points) to 2.9 min (18 atoms, 6×6×6 k-mesh) on 4 vCPUs (AMD EPYC), summing to 4.9 min.", "r²SCAN single point (18 atoms, 216 k-points, spin-polarised, light settings): 5.8 min on 16 vCPUs (AMD EPYC).", "r²SCAN relaxation (9 atoms, 396 k-points, spin-polarised, 10 steps): 3.8 min on 16 vCPUs (AMD EPYC).", "r²SCAN single point with band energies (9 atoms, 1,024 k-points, bands at 335 k-points, spin-polarised): 49 s on 16 vCPUs (AMD EPYC).", "r²SCAN single point with density of states (9 atoms, 225 k-points, 1,800-point k-mesh for the density of states, spin-polarised): 21 s on 16 vCPUs (AMD EPYC).", "r²SCAN+SOC single point with density of states (9 atoms, 225 k-points, 1,800-point k-mesh for the density of states): 73 s on 16 vCPUs (AMD EPYC).", "Together these used 6.5 vCPU-hours."]}}